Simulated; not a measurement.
{"formula": "Li(NH3)2Cl", "space_group": "C2/c", "property": "relaxed structure and formation energy", "method": {"name": "r²SCAN+rVV10", "program": "dft", "known_error": "On molecular and organic crystals with hydrogen in our tests, none with a Hubbard U, it put 14 formation energies 0.1 eV per atom below their measured enthalpies, and made volumes 5% too small, on average. Its competing phases and elements may have used any of our builds. Put on one zero, their energies agreed within 0.13 meV per atom in nine of ten, but about one magnetic run in fifty ended in another state."}, "notes": ["DFT took every step of the relaxation. No distortion of lower symmetry was looked for, except any that an order of spins or orbitals brings, so the crystal may be unstable against one.", "The hull is built from a list of measured and predicted phases of these elements, in the same method. Most of those were relaxed by a learned potential and then loosely by DFT, which in a few left the potential's cell as it was.", "The formation energy leaves out zero-point energy, which matters with so much hydrogen, and in our tests those of compounds rich in N–H bonds lay 0.06 to 0.19 eV per atom below their measured enthalpies.", "A label such as H1 counts that element's sites, in the structure's order.", "The formation energy is relative to bcc Li, N₂ molecules, H₂ molecules and Cl₂ molecules.", "Our list of phases has no other structure of this formula, so none was compared.", "The gap in r²SCAN+rVV10 is typically 20 to 30% too narrow, by our tests."], "caution": "Some of these results are doubtful; see the notes after them.", "structure": {"cell": {"a": 7.131, "b": 11.547, "c": 5.406, "beta": 111.38}, "sites": [["Li", "4e", 0, 0.0901, 0.25], ["N", "8f", 0.1993, 0.3664, 0.5973], ["H", "8f", 0.1602, 0.361, 0.3974], ["H", "8f", 0.1353, 0.2982, 0.6571], ["H", "8f", 0.139, 0.4402, 0.6383], ["Cl", "4e", 0, 0.8844, 0.25]], "relaxed_in": "r²SCAN+rVV10", "before_relaxation": {"source": "a calculated one from the Alexandria database", "space_group": "C2/c", "cell": {"a": 7.7, "b": 11.915, "c": 5.803, "beta": 97.85}, "sites": [["Li", "4e", 0, 0.0978, 0.25], ["N", "8f", 0.2436, 0.3488, 0.7449], ["H", "8f", 0.1667, 0.403, 0.6394], ["H", "8f", 0.1854, 0.2712, 0.7215], ["H", "8f", 0.2357, 0.3718, 0.9133], ["Cl", "4e", 0, 0.8979, 0.25]]}}, "values": {"formation_energy_eV_per_atom": -0.71, "energy_above_hull_meV_per_atom": 21, "cohesive_energy_eV_per_atom": 3.36, "band_gap_eV": 4.39, "gap_is_direct": false, "least_direct_gap_eV": 4.51, "density_g_per_cm3": 1.23, "volume_Å3_per_atom": 10.36, "magnetic_order": "none", "dimensions_of_bonding": 1, "is_polar": false, "nearest_neighbours_Å": {"N–H": 1.01, "Li–N": 2.06, "Li–Cl": 2.38}, "neighbours": {"Li": "2 N at 2.06 Å (152° apart) and 3 Cl (1 at 2.38 and 2 at 2.72 Å) [LiN₂Cl₃ square pyramid]", "N": "3 H (1 at 1.01 and 2 at 1.02 Å) and 1 Li at 2.06 Å", "H1": "1 N at 1.02 Å, facing 1 Cl at 2.83 Å (N–H···Cl 111°)", "H2": "1 N at 1.02 Å, facing 1 Cl at 2.45 Å (N–H···Cl 171°)", "H3": "1 N at 1.01 Å", "Cl": "3 Li (1 at 2.38 and 2 at 2.72 Å)"}, "shortest_distances_of_other_pairs_Å": {"Li–Li": 3.41}, "lowest_mixture_of_other_formulas": [{"formula": "Li(NH3)Cl", "space_group": "Cmc2_1", "share_of_atoms": 0.6, "formation_energy_eV_per_atom": -0.976, "structure_is_by_analogy": true}, {"formula": "NH3", "space_group": "P2_13", "share_of_atoms": 0.4, "formation_energy_eV_per_atom": -0.365, "structure_is_from": "the Materials Project"}], "energy_above_that_mixture_meV_per_atom": 21}, "notes_on_the_results": {"notes": ["The crystal's relaxation moved far from the starting structure.", "Through its 2 N and 3 Cl, Li shares edges with 2 Li, and corners with 2 Li (Li–Cl–Li 168°).", "The strongest bonds, judged by their lengths, form chains, and the shortest contact between those is H–H at 2.26 Å. Between atoms other than H it is N–N at 3.07 Å.", "No moments survive from a start with parallel spins.", "The band gap is indirect, from a point near k = (0.38, 0, 0.36) to Γ. The least direct gap lies at Γ. Here k is in the reciprocal axes of the conventional cell."]}, "run_times": {"relaxation_and_ground_state": ["The learned potential PET-MAD, first guess at the structure, which DFT may not use (20 atoms): 11 s on 4 vCPUs (AMD EPYC).", "r²SCAN+rVV10 single point, 2 runs (20 atoms, 36 k-points, spin-polarised): 5 to 6 s each on 16 vCPUs (Intel Xeon).", "r²SCAN+rVV10 relaxation, 7 runs (20 atoms): from 6 s (48 k-points, 2 steps) to 44 s (36 k-points, 22 steps) on 16 vCPUs, summing to 1.8 min.", "r²SCAN+rVV10 single point with band energies, 2 runs (20 atoms, 48 k-points): 7 s (bands at 38 k-points) and 8 s (bands at 98 k-points) on 16 vCPUs (Intel Xeon).", "Together these used 36 vCPU-minutes."]}}